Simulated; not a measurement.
{"material": "amorphous SiO₂/largely crystalline HfO₂ with an oxide layer of 50% P and 50% W", "family": "dipole layers between amorphous silica and largely crystalline hafnia", "design": {"dopant": "W", "codopant": "P", "share": 50}, "added_cations_1e14_per_cm2": {"P": 3.63, "W": 3.63}, "method": "Learned potentials made this structure. NEP89 quenched the two films, and PET-MAD relaxed them, and then, with every mass set to 25 u, melted the middle of the stack at 5000 K, held it at 3200 K for 4.5 ps, cooled it to 1400 K in 9 ps and then to 100 K, and relaxed it. r²SCAN at 500 eV (PAW, Γ point, dipole correction) then relaxed it for up to 12 steps, towards 0.12 eV/Å. Atoms tagged 0 stayed where the potentials put them, and those tagged 2 moved as one body. The undoped stacks' and crystalline oxides' values were calculated beforehand in the DFT code, with the same PAW files. A threshold shift is the vacuum step of a blank, which is the same stack with a layer of HfO₂, less this stack's. In trials with P alone, no chain of bonds joined the silica to the hafnia in 3 of 16 cells. The shift of such a cell is that of two separate faces with the oxide between them, and not of a bonded gate stack.", "check_against_measurements": "This method missed its check: for six elements, differences between mean shifts were 0.32 V off, where 0.25 was allowed and predicting no change gives 0.44. That supports a large change's direction, and not its size. The other quantities are unchecked. No measured shift was compared for P. No measured shift was compared for W.", "limits": "There is no silicon channel, gate metal or fixed charge, and the layer was put at the interface by hand. The potentials have no explicit long-range electrostatics. PET-MAD's energies favour large dipoles more than r²SCAN's do, so it probably exaggerates differences between layers. The slab's free faces can set its gap. The melt's height is fixed by an assumed volume for each oxide, which the added thickness mostly repeats.", "note": "This is one small glass. Its step scatters from glass to glass by 0.6 to 1.2 V, depending on the layer, so only the mean of many is a prediction. A state's shares are as the DFT code divides it among the atoms, and another division would give other shares.", "zero_of_the_shifts": "The blank only adds HfO₂ to HfO₂, which should shift nothing, yet its vacuum step lies 0.26 ± 0.05 V from that of the stack with no layer, for an unknown cause. So the zero of these shifts is unsure by about that much, and those from the blank were mostly more negative than the measured ones.", "threshold_shift_of_all_cells_V": {"mean": -0.335, "standard_error": 0.097, "cells": 124, "mean_from_the_stack_with_no_layer": -0.058}, "r2SCAN": {"vacuum_step_hafnia_less_silica_eV": -1.468, "slab_gap_eV": 3.256, "highest_filled_state_shares": {"O": 0.94, "Si": 0.0, "Hf": 0.06, "P": 0.0, "W": 0.0}, "lowest_empty_state_shares": {"O": 0.38, "Si": 0.0, "Hf": 0.09, "P": 0.0, "W": 0.53}, "threshold_shift_V": 0.701, "largest_force_left_eV_per_angstrom": 0.098, "dopants": {"P": {"effective_coordination_number": 3.85, "oxygen_bond_angstrom": 1.538, "share_of_its_oxygens_on_Si": 0.13, "share_of_its_oxygens_on_Hf": 0.4}, "W": {"effective_coordination_number": 4.04, "oxygen_bond_angstrom": 1.798, "share_of_its_oxygens_on_Si": 0.11, "share_of_its_oxygens_on_Hf": 0.5}}, "Si_O_Si_bridges": 46, "oxygens_on_one_Si": 4, "O_O_bonds": 0}, "structure_from_the_learned_potentials": {"cell_angstrom": [10.5, 10.5, 31.0], "elements": "O Si Si O O Si Si O O Si O O O O O O Si Si O O O O O Si O O O O O Si O O Si Si Si O O O O O Si O Si O O Si O Si O O O O O O Si Si Si O Si O Si O O O O O Si Si Si O O O O O Hf O O O O O Hf O Hf O Hf O O O O Hf O O O O O Hf O Hf Hf O Hf O O Hf Hf O O O O Hf O O Hf O O Hf Hf O Hf Hf O Hf Hf O O O Hf O O O O Hf O Hf O O Hf Hf O O O O O O O P O O P O O O O W O P O O O O O W O P O O O O O W W O O O", "tags": "100010010110110111110011000011111010011100101100100110011100101100100111222212212121221211222221122221211212112212211212111111212112211222111111111111111111111111111111111111", "positions_angstrom": [[0.299, 3.929, 10.398], [0.858, 0.258, 6.746], [0.683, 7.931, 6.398], [0.767, 7.976, 8.028], [7.325, 4.106, 14.454], [5.648, 7.048, 6.653], [1.409, 3.101, 6.811], [4.318, 5.731, 12.045], [6.904, 7.275, 5.6], [2.592, 1.405, 12.046], [0.04, 8.992, 12.626], [8.52, 2.298, 8.274], [4.065, 1.636, 11.479], [5.94, 0.114, 12.175], [2.857, 6.079, 8.118], [2.286, 10.419, 12.588], [2.841, 5.208, 11.587], [5.654, 1.586, 11.649], [9.29, 7.23, 11.271], [2.323, 8.585, 9.707], [10.346, 3.455, 6.553], [1.143, 9.414, 5.864], [2.345, 2.38, 13.318], [9.514, 8.794, 11.426], [4.306, 6.373, 5.997], [8.108, 4.556, 7.052], [7.948, 8.412, 7.685], [8.141, 2.042, 5.8], [8.09, 9.434, 11.713], [7.629, 2.575, 9.629], [8.764, 4.842, 11.766], [2.107, 6.317, 10.682], [5.268, 6.77, 11.224], [8.178, 8.204, 6.064], [6.52, 9.375, 11.356], [1.36, 10.481, 8.269], [1.685, 6.778, 5.87], [1.599, 1.704, 10.792], [6.417, 9.388, 9.714], [2.112, 8.261, 13.991], [8.206, 0.493, 6.354], [6.148, 6.028, 7.801], [9.679, 3.56, 11.513], [6.993, 0.261, 7.449], [1.948, 4.925, 12.898], [1.259, 9.56, 13.464], [1.627, 2.932, 8.398], [8.802, 3.104, 6.877], [10.175, 9.439, 10.093], [5.395, 8.51, 7.382], [6.852, 3.969, 9.303], [8.695, 2.457, 10.86], [4.478, 7.086, 9.847], [9.749, 0.4, 6.868], [2.838, 5.842, 6.524], [1.635, 3.118, 9.979], [8.321, 6.053, 10.825], [6.728, 6.159, 10.99], [6.639, 9.308, 8.117], [1.596, 1.596, 6.178], [1.319, 3.596, 13.571], [2.412, 4.269, 6.238], [5.628, 8.165, 11.946], [6.379, 1.709, 10.196], [9.667, 7.594, 5.875], [8.064, 9.692, 5.359], [2.896, 7.062, 9.471], [0.899, 9.18, 9.119], [7.376, 5.182, 8.369], [8.529, 5.926, 9.221], [10.4, 3.179, 12.907], [2.92, 3.914, 10.593], [4.67, 6.552, 23.829], [4.339, 8.301, 25.64], [3.191, 10.052, 25.214], [7.148, 4.802, 25.594], [0.353, 4.725, 22.039], [9.592, 8.304, 25.637], [7.191, 10.055, 23.635], [0.315, 0.1, 17.514], [0.527, 1.302, 24.108], [5.826, 5.083, 21.879], [5.784, 4.801, 24.116], [5.482, 8.194, 21.864], [3.194, 3.051, 25.212], [1.896, 4.807, 25.59], [4.499, 7.862, 14.642], [7.197, 6.546, 23.633], [2.832, 2.744, 19.598], [6.339, 1.444, 20.177], [4.667, 3.052, 23.821], [4.665, 10.054, 23.83], [9.918, 6.555, 23.825], [1.895, 1.302, 25.58], [9.592, 4.807, 25.641], [3.814, 10.337, 21.549], [8.391, 7.966, 21.138], [8.447, 6.552, 25.217], [5.782, 1.304, 24.119], [9.59, 1.298, 25.636], [8.445, 3.053, 25.223], [6.876, 8.44, 15.41], [1.942, 3.056, 23.628], [2.243, 3.243, 21.388], [3.512, 6.36, 17.89], [7.197, 3.052, 23.636], [2.721, 1.374, 21.914], [9.918, 3.056, 23.832], [0.054, 10.11, 20.06], [1.422, 8.599, 20.039], [9.911, 10.052, 23.819], [7.15, 8.302, 25.586], [9.489, 3.148, 21.63], [1.942, 10.049, 23.627], [1.946, 6.551, 23.628], [9.343, 9.924, 21.602], [9.87, 6.547, 21.443], [4.336, 1.306, 25.64], [3.761, 9.94, 17.912], [3.194, 6.551, 25.215], [2.846, 1.059, 17.522], [1.496, 1.461, 18.936], [3.923, 6.651, 21.68], [9.814, 1.268, 22.194], [0.335, 2.761, 17.677], [0.249, 8.362, 22.021], [0.532, 4.806, 24.113], [2.869, 8.385, 21.45], [1.898, 8.304, 25.585], [2.612, 10.364, 19.755], [0.438, 2.726, 20.395], [8.445, 10.051, 25.216], [7.148, 1.306, 25.595], [6.697, 8.51, 20.232], [5.107, 10.102, 19.763], [4.338, 4.798, 25.635], [0.531, 8.305, 24.109], [5.78, 8.303, 24.116], [7.567, 10.348, 20.74], [5.405, 1.134, 21.923], [4.138, 6.41, 19.757], [7.274, 9.053, 18.321], [2.64, 8.195, 18.415], [8.154, 10.457, 16.441], [6.717, 6.308, 19.6], [6.917, 2.636, 14.155], [6.103, 2.679, 12.782], [0.448, 6.851, 19.894], [5.745, 7.565, 15.66], [5.577, 10.308, 16.941], [6.105, 6.089, 15.305], [9.754, 5.227, 16.871], [7.943, 1.597, 14.183], [0.676, 4.308, 16.888], [7.129, 1.101, 18.327], [3.039, 8.066, 15.224], [2.63, 6.82, 15.96], [0.528, 10.396, 14.674], [1.877, 5.146, 17.927], [3.03, 9.346, 16.019], [5.057, 7.545, 17.062], [9.949, 9.976, 16.151], [1.172, 3.895, 15.147], [6.989, 10.32, 17.499], [8.53, 5.033, 21.02], [7.213, 4.252, 17.384], [7.732, 2.817, 20.714], [3.199, 4.871, 21.852], [5.681, 3.462, 19.622], [6.729, 4.713, 20.401], [6.113, 4.358, 16.095], [10.078, 8.301, 16.307], [5.798, 2.597, 15.341], [4.562, 4.748, 16.94]]}, "structure_after_r2SCAN": {"cell_angstrom": [10.5, 10.5, 31.0], "elements": "O Si Si O O Si Si O O Si O O O O O O Si Si O O O O O Si O O O O O Si O O Si Si Si O O O O O Si O Si O O Si O Si O O O O O O Si Si Si O Si O Si O O O O O Si Si Si O O O O O Hf O O O O O Hf O Hf O Hf O O O O Hf O O O O O Hf O Hf Hf O Hf O O Hf Hf O O O O Hf O O Hf O O Hf Hf O Hf Hf O Hf Hf O O O Hf O O O O Hf O Hf O O Hf Hf O O O O O O O P O O P O O O O W O P O O O O O W O P O O O O O W W O O O", "tags": "100010010110110111110011000011111010011100101100100110011100101100100111222212212121221211222221122221211212112212211212111111212112211222111111111111111111111111111111111111", "positions_angstrom": [[0.26, 3.888, 10.396], [0.858, 0.258, 6.746], [0.683, 7.931, 6.398], [0.767, 7.976, 8.028], [7.343, 4.048, 14.281], [5.648, 7.048, 6.653], [1.409, 3.101, 6.811], [4.301, 5.711, 12.03], [6.904, 7.275, 5.6], [2.564, 1.346, 12.005], [0.056, 8.929, 12.676], [8.52, 2.298, 8.274], [4.018, 1.536, 11.375], [5.96, 0.112, 12.125], [2.857, 6.079, 8.118], [2.284, 10.355, 12.552], [2.821, 5.185, 11.582], [5.606, 1.547, 11.551], [9.335, 7.176, 11.28], [2.325, 8.579, 9.704], [10.346, 3.455, 6.553], [1.143, 9.414, 5.864], [2.34, 2.332, 13.274], [9.539, 8.738, 11.458], [4.306, 6.373, 5.997], [8.108, 4.556, 7.052], [7.948, 8.412, 7.685], [8.141, 2.042, 5.8], [8.099, 9.352, 11.741], [7.612, 2.563, 9.617], [8.73, 4.795, 11.755], [2.095, 6.297, 10.673], [5.259, 6.758, 11.227], [8.178, 8.204, 6.064], [6.534, 9.342, 11.359], [1.36, 10.481, 8.269], [1.685, 6.778, 5.87], [1.547, 1.664, 10.776], [6.447, 9.36, 9.716], [2.19, 8.2, 14.003], [8.206, 0.493, 6.354], [6.148, 6.028, 7.801], [9.648, 3.514, 11.52], [6.993, 0.261, 7.449], [1.934, 4.886, 12.895], [1.314, 9.481, 13.47], [1.627, 2.932, 8.398], [8.802, 3.104, 6.877], [10.199, 9.412, 10.133], [5.395, 8.51, 7.382], [6.852, 3.969, 9.303], [8.654, 2.415, 10.865], [4.47, 7.074, 9.85], [9.749, 0.4, 6.868], [2.838, 5.842, 6.524], [1.602, 3.089, 9.982], [8.323, 6.032, 10.835], [6.731, 6.174, 10.996], [6.639, 9.308, 8.117], [1.596, 1.596, 6.178], [1.318, 3.548, 13.566], [2.412, 4.269, 6.238], [5.601, 8.16, 11.948], [6.34, 1.685, 10.108], [9.667, 7.594, 5.875], [8.064, 9.692, 5.359], [2.89, 7.054, 9.473], [0.899, 9.18, 9.119], [7.376, 5.182, 8.369], [8.524, 5.922, 9.226], [10.389, 3.142, 12.911], [2.887, 3.879, 10.605], [5.108, 6.527, 23.83], [4.778, 8.277, 25.641], [3.629, 10.027, 25.215], [7.587, 4.777, 25.594], [0.705, 4.694, 22.043], [10.031, 8.28, 25.638], [7.629, 10.031, 23.635], [0.446, -0.035, 17.576], [0.966, 1.277, 24.108], [6.141, 5.085, 21.893], [6.222, 4.776, 24.116], [5.873, 8.174, 21.861], [3.632, 3.027, 25.212], [2.334, 4.783, 25.591], [4.567, 7.68, 14.594], [7.635, 6.521, 23.633], [3.053, 2.676, 19.566], [6.661, 1.414, 20.161], [5.105, 3.027, 23.822], [5.104, 10.03, 23.83], [10.357, 6.531, 23.825], [2.333, 1.277, 25.581], [10.03, 4.783, 25.641], [4.17, 10.306, 21.563], [8.732, 7.947, 21.103], [8.885, 6.528, 25.218], [6.22, 1.28, 24.12], [10.028, 1.273, 25.636], [8.884, 3.028, 25.223], [6.901, 8.496, 15.247], [2.38, 3.031, 23.628], [2.549, 3.216, 21.357], [3.713, 6.335, 17.906], [7.636, 3.028, 23.637], [3.064, 1.348, 21.901], [10.356, 3.031, 23.833], [0.405, 10.141, 20.152], [1.742, 8.576, 20.114], [10.35, 10.028, 23.82], [7.589, 8.277, 25.587], [9.771, 3.13, 21.689], [2.38, 10.024, 23.628], [2.384, 6.527, 23.628], [9.636, 9.9, 21.645], [10.19, 6.521, 21.479], [4.774, 1.282, 25.641], [3.967, 9.894, 17.886], [3.632, 6.526, 25.216], [2.966, 0.95, 17.503], [1.699, 1.358, 18.994], [4.306, 6.613, 21.673], [9.932, 1.247, 22.273], [0.555, 2.681, 17.748], [0.589, 8.337, 22.04], [0.971, 4.782, 24.114], [3.237, 8.348, 21.472], [2.337, 8.279, 25.585], [2.927, 10.315, 19.78], [0.708, 2.622, 20.488], [8.884, 10.027, 25.217], [7.586, 1.282, 25.596], [7.032, 8.482, 20.203], [5.41, 10.091, 19.781], [4.777, 4.773, 25.636], [0.97, 8.281, 24.11], [6.218, 8.279, 24.116], [7.898, 10.307, 20.693], [5.782, 1.108, 21.932], [4.481, 6.457, 19.731], [7.49, 9.019, 18.25], [2.87, 8.16, 18.433], [8.314, 10.419, 16.347], [7.095, 6.208, 19.561], [6.877, 2.597, 13.993], [6.002, 2.683, 12.661], [0.784, 6.814, 19.943], [5.87, 7.527, 15.576], [5.769, 10.328, 16.934], [6.359, 6.075, 15.29], [9.96, 5.152, 17.078], [7.867, 1.526, 13.965], [0.871, 4.227, 16.947], [7.395, 1.064, 18.292], [3.143, 7.991, 15.222], [2.712, 6.782, 16.007], [0.651, 10.332, 14.711], [2.144, 5.033, 17.931], [3.223, 9.285, 15.987], [5.215, 7.521, 16.996], [10.101, 9.872, 16.185], [1.205, 3.83, 15.155], [7.189, 10.301, 17.455], [8.815, 5.013, 21.174], [7.384, 4.086, 17.217], [8.075, 2.82, 20.621], [3.515, 4.86, 21.753], [5.955, 3.424, 19.682], [7.06, 4.658, 20.426], [6.234, 4.305, 15.991], [10.185, 8.191, 16.314], [5.811, 2.578, 15.222], [4.741, 4.758, 16.885]]}, "run_times": ["melt and quench of 2 cells with the learned potential PET-MAD, 64 runs (174 atoms): 2,220 to 6,675 s each on 4 vCPUs (AMD EPYC, Intel Xeon).", "r²SCAN relaxation, 128 runs (174 atoms): 137 to 687 s each on 16 vCPUs (AMD EPYC, Intel Xeon).", "HSE06 single point, 4 runs (174 atoms): 412 to 804 s each on 16 vCPUs (AMD EPYC, Intel Xeon)."]}